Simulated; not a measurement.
{"formula": "Pt12Ga3Ge", "space_group": "P4/mmm", "property": "plasma frequency and Fermi velocity", "method": {"name": "r²SCAN", "program": "The DFT code and BoltzTraP2 26.3.1", "known_error": "In our tests on 28 metals, its plasma frequencies missed the measured ones by 13% in the median and were mostly too high, most of all in the magnets Fe and FeSn, at 1.7 and 2.6 times the measured."}, "notes": ["BoltzTraP2 interpolated the bands from 98 irreducible k-points. The sums over the Fermi surface are at 300 K, without spin–orbit coupling. The plasma frequency is Drude's, unscreened. All electrons are taken to have one mean free path λ, which isn't calculated. Correlations that make electrons heavier are left out."], "values": {"plasma_frequency_eV": 3.01, "rms_fermi_velocity_1e5_m_per_s": 3.14, "resistivity_times_mean_free_path_1e-16_ohm_m2": 18.4, "lowest_plasma_frequency_eV": 2.89, "highest_plasma_frequency_eV": 3.07, "resistivity_times_mean_free_path_along_best_axis_1e-16_ohm_m2": 17.0, "resistivity_times_mean_free_path_along_worst_axis_1e-16_ohm_m2": 21.9}, "structure": {"cell": {"a": 3.911, "c": 15.668}, "sites": [["Pt", "1a", 0, 0, 0], ["Pt", "1b", 0, 0, 0.5], ["Pt", "2g", 0, 0, 0.2497], ["Pt", "4i", 0, 0.5, 0.1246], ["Pt", "4i", 0, 0.5, 0.3737], ["Ga", "1c", 0.5, 0.5, 0], ["Ga", "2h", 0.5, 0.5, 0.2464], ["Ge", "1d", 0.5, 0.5, 0.5]], "relaxed_in": "r²SCAN", "starting_structure": "a calculated one from the Alexandria database"}, "ground_state": {"method": "r²SCAN", "program": "dft", "energy_above_hull_meV_per_atom": 27, "magnetic_order": "none"}, "notes_on_the_results": {"notes": ["The plasma frequency is 3.07 eV in the ab plane and 2.89 along c, with a root mean square of 3.01. On their own k-mesh, these sums have 0.53 states per eV and atom at the Fermi level.", "The resistivity times λ is 17.0 × 10⁻¹⁶ Ω m² in the ab plane and 21.9 along c, with a harmonic mean of 18.4."]}, "run_times": {"this_property": ["r²SCAN single point with band energies, 3 runs (16 atoms, 196 k-points): from 15 s (bands at 44 k-points) to 24 s (bands at 98 k-points) on 16 vCPUs, summing to 61 s.", "BoltzTraP2, band interpolation and Boltzmann transport, 2 runs (16 atoms, 12 bands): 6 s (44 irreducible k-points) and 6 s (98 irreducible k-points) on 4 vCPUs (AMD EPYC).", "Together these used 17 vCPU-minutes."]}}